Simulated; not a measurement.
{"formula": "CeCo3B2", "space_group": "P6/mmm", "property": "relaxed structure and ground state", "method": {"name": "BEEF-vdW", "program": "VASP 6.6.1", "in_general": "The crystal is relaxed with density functional theory in VASP, a plane-wave PAW code, using BEEF-vdW, a nonlocal van der Waals functional that was trained on molecules, solids and surfaces, with spin. DFT starts from a learned potential's guess (PET-MAD or PET-OMat) where that lies near the starting structure, and from the starting structure too where the guess goes far. A few collinear magnetic orders are tried wherever a moment survives, and the relaxation keeps the starting symmetry unless such an order lowers it. All this is at 0 K, for perfectly ordered crystals, without zero-point energy, spin–orbit coupling or a Hubbard U. VASP gives the energies, forces and stresses, and our own optimiser moves the atoms and the cell, with the stress corrected for the finite cutoff."}, "notes": ["Ce's 4f electrons are in the valence. Functionals often place such levels poorly, and we haven't tested BEEF-vdW on them."], "values": {"volume_Å3_per_atom": 11.19, "density_g_per_cm3": 8.37, "formation_energy_eV_per_atom": -0.437, "band_gap_eV": 0.0, "magnetic_order": "none"}, "structure": {"cell": {"a": 5.064, "c": 3.024}, "sites": [["Ce", "1a", 0, 0, 0], ["Co", "3g", 0.5, 0, 0.5], ["B", "2c", "1/3", "2/3", 0]], "relaxed_in": "BEEF-vdW", "starting_structure": "a measured one from the Crystallography Open Database", "before_relaxation": {"space_group": "P6/mmm", "cell": {"a": 5.061, "c": 3.038}, "sites": [["Ce", "1a", 0, 0, 0], ["Co", "3g", 0.5, 0, 0.5], ["B", "2c", "1/3", "2/3", 0]]}}, "measured": ["Measured at an unlisted temperature: a = 5.061 Å and c = 3.038 Å (Monatshefte für Chemie 104, 1623, 1973; COD 1510931). The relaxed volume is 0.3% smaller."], "notes_on_the_results": {"notes": ["Relaxed CeCo₃B₂: space group P6/mmm, 6 atoms in the primitive cell, 11.19 Å³ per atom, 8.37 g/cm³", "Neighbours: Ce has 6 B at 2.92 Å, 12 Co at 2.95 Å and 2 Ce at 3.02 Å. Co has 4 B at 2.10 Å, 4 Co at 2.53 Å and 4 Ce at 2.95 Å. B has 6 Co at 2.10 Å and 3 Ce at 2.92 Å [BCo₆Ce₃ tricapped trigonal prism].", "Formation energy: −0.437 eV per atom, from fcc Ce (space group Fm-3m), ferromagnetic hcp Co (space group P6_3/mmc) and α-rhombohedral B (space group R-3m).", "Magnetism: no moments.", "This is the lowest state found from seven collinear starts. On the structure relaxed from parallel spins, rougher runs with fewer k-points give the states these energies in meV per Ce: parallel (0.3 μB on Ce), −2.1; no moments, 0. With each relaxed and with the full k-points, none of them keeps its moments.", "Band gap (BEEF-vdW): none, so it is a metal. The density of states at the Fermi level, averaged over about 0.1 eV, is 0.53 per eV per atom."]}, "run_times": {"this_calculation": ["VASP, BEEF-vdW single point, 12 runs: from 48 s (6 atoms, 576 k-points, light settings) to 31 min (12 atoms, 264 k-points, spin-polarised, light settings) on 16 vCPUs, summing to 1.7 h.", "The learned potential PET-OMat, finite-difference Hessian to precondition DFT's relaxation, 3 runs (6 atoms): 9 s each on 4 vCPUs (Intel Xeon), summing to 27 s.", "VASP, BEEF-vdW relaxation, 3 runs (6 atoms, 360 k-points): from 4.7 min (3 steps) to 35 min (spin-polarised, 11 steps) on 16 vCPUs (AMD EPYC), summing to 50 min.", "VASP, BEEF-vdW single point with band energies (6 atoms, 832 k-points, bands at 168 k-points): 3.7 min on 16 vCPUs (Intel Xeon).", "Together these used 42 vCPU-hours."]}}